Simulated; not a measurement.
{"formula": "SrCrAmO4", "space_group": "I4mm", "property": "Bader charges", "method": {"name": "r²SCAN+U (U = 1 eV on Cr), with Bader's analysis of the density", "program": "our DFT code", "known_error": "In our tests on over 100 crystals, our DFT code's and VASP's mean charges of an element differed by 0.01 e in the median, and by about 0.3 e at most, in perchlorates, where our DFT code's match a calculation with all the electrons."}, "notes": ["Sites are numbered by element in the order of the structure's list, and are given only where an element's atoms differ by 0.05 e or more.", "A Bader charge is not an oxidation state: in a salt it's usually smaller, and in an alloy it also counts how the atoms share the space.", "Our own script averages the atoms' charges, and gives any maximum of the density on a bond between two like atoms of a non-metal or metalloid to those atoms.", "The values leave out spin–orbit coupling.", "The remaining notes are on the crystal's structure and ground state.", "Nearly all the compounds of Am from which the hull is built are copies of like elements' compounds, so a missing competing phase is likelier than usual.", "A partly filled 5f shell has several states in r²SCAN, and a calculation can end in one that is up to 0.1 eV per atom above the lowest, with another gap and another ranking of the magnetic orders. In our tests against measurement, r²SCAN bound trivalent americium too weakly, by about 0.8 eV for each Am atom, and tetravalent by 0.4. So it can make americium divalent where it really isn't.", "The ground state's moments on americium are the spins alone, without the orbital moments that spin–orbit coupling brings. In trivalent americium, the usual kind, the orbital moment cancels the spin, so americium may really have no moment.", "r²SCAN puts the filled 5f levels of americium too high and the empty ones too low, so the real gap may be much wider than r²SCAN's, as it was by 1.5 to 2 eV in our tests of three dioxides.", "With spin–orbit coupling a gap in r²SCAN+U is usually too narrow, so it needn't be nearer the real one than the gap without.", "r²SCAN+U can choose the wrong magnetic order, or give one to a crystal that really has none."], "caution": "The crystal's structure or ground state is in some doubt; see the notes after the results.", "structure": {"cell": {"a": 3.84, "c": 12.257}, "sites": [["Sr", "2a", 0, 0, 0], ["Cr", "2a", 0, 0, 0.3594], ["Am", "2a", 0, 0, 0.7163], ["O", "2a", 0, 0, 0.1955], ["O", "2a", 0, 0, 0.5297], ["O", "4b", 0, 0.5, 0.3515]], "relaxed_in": "r²SCAN+U (U = 1 eV on Cr)", "starting_structure": "a guess, made by putting other elements into another crystal's structure, with its cell estimated from like compounds, by learned potentials and a fit to DFT's volumes"}, "values": {"mean_charges_e": {"Sr": 1.58, "Cr": 1.84, "Am": 2.02, "O": -1.36}, "charges_of_unlike_sites_e": {"O1": -1.37, "O2": -1.4, "O3": -1.34}, "mean_basin_volumes_Å3": {"Sr": 15.6, "Cr": 7.2, "Am": 17.8, "O": 12.5}}, "ground_state": {"method": "r²SCAN+U", "program": "our DFT code", "energy_above_hull_meV_per_atom": 0, "magnetic_order": "antiferromagnetic"}, "notes_on_the_results": {"notes": ["The remaining notes are on the crystal's structure and ground state.", "In its magnetic order, a distortion strains the crystal by up to 0.3% and shifts atoms by up to 0.03 Å, which is averaged out in the structure that is given."]}, "run_times": {"this_property": ["Our DFT code, r²SCAN+U single point with Bader charges (28 atoms, 144 k-points, spin-polarised): 11 min on 16 vCPUs (Intel Xeon)."]}}